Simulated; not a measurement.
{"step": "Si• + H₂O → Si–OH + H", "site": "a dangling bond on Si, backed by two Si and one Ge", "place": "0.8 Å into the Si₀.₇₅Ge₀.₂₅ from interface 2, strained Si₀.₇₅Ge₀.₂₅(110) under SiO₂", "stack": "SiO₂ on strained Si₀.₇₅Ge₀.₂₅(110)", "series": ["a molecule that passivates one dangling bond and frees an H atom (at H125, a dangling bond on Si, backed by two Si and one Ge) in a stack of SiO₂ on strained Si₀.₇₅Ge₀.₂₅(110), by the molecule", "the step X• + H₂O → X–OH + H (X is the site's own atom), at the dangling bonds in a stack of SiO₂ on strained Si₀.₇₅Ge₀.₂₅(110)"], "model": "The clean cell has 231 atoms and is 10.9 × 11.5 Å in the plane. It repeats 19 Å of Si₀.₇₅Ge₀.₂₅ and 12 Å of amorphous SiO₂, with no vacuum. In the plane the Si₀.₇₅Ge₀.₂₅ has r²SCAN's lattice constant of Si (a = 5.444 Å). The alloy has its share of Ge in each plane, at random, but its atoms that bond to the film's anions are all Si, and so are those that bear H. Its band edges are those of a 16-atom cell, which in r²SCAN lay within 0.06 eV (about 10% of the gap) of the mean of six random 64-atom ones. The film is one small, fully bonded network of about 2.3 g/cm³, which stands in for the glass. The channel's atoms with one, two and three bonds to O number 10, 1 and 0 at interface 1, and 10, 0 and 0 at interface 2. The cell has the bonds of a model of SiO₂ on Si(110). That is one of 48 networks that were annealed by switching bonds under a model of springs, with six H atoms on chosen sorts of site. The learned potential PET-MAD relaxed the lowest, and r²SCAN chose among eight for a low energy, a clean gap, a small field in the channel and a usual density. The cell was aged until 47 anneals and pushes with PET-MAD proposed nothing that r²SCAN put 0.01 eV lower. r²SCAN then relaxed its atoms and its period. A real interface has many local structures, and this is only one.", "method": "Plane-wave PAW DFT in our DFT code, with waves that fade out about a cutoff of 510 eV and end at 561, the one k-point (¼, ¼, ¼) and 0.01 eV of Gaussian smearing. A model of springs sketched routes for this step, with its possible partners and the sides from which they meet. A learned potential followed those, and proposed 4 routes. The meta-GGA r²SCAN took a single point at each one's top, and relaxed the ends of each, with all atoms free in a fixed lattice. It ran a climbing-image nudged elastic band of five inner images on 3 of them, and the one with about the lowest top is given, with a preference for the named bonds and for low ends. The screened hybrid HSE06 then relaxed that route's ends and band again. The values in the double range-separated hybrid HISS and the long-range corrected hybrid LC-ωPBE are single points on HSE06's structures. The values in r²SCAN+rVV10 and the GGA RPBE are single points on r²SCAN's structures. The periodic images of each stage's fitted dipole are removed by this study's own model of layered dielectrics. Every functional's start, top and end were solved with a search for lower electronic states. This is one step at one site of one model, and another mechanism can be lower. The energies have no vibrations, tunnelling or temperature.", "known_errors": "Against 10 measured activation energies of H₂'s reaction with dangling bonds and of the H's loss, with zero-point terms, HSE06 was 0.35 eV off on average (16% of their size). That missed our marks, but beat predicting no change between like cases. The others' mean misses were: HISS 0.36 eV (17%), r²SCAN 0.39 eV (18%). At the Si and Ge of a channel, its barriers counted from H₂ in the gas were on average 0.33 eV too low (21%), and its energies to free an H atom 0.48 eV too high (18%). Some of the measured barriers count from H₂ dissolved in the oxide, which could move that first error by 0.1 eV (6%) either way. Those are all in Si, SiGe, SiC or SiO₂, and no other material's, passivant's or step's energy was checked. In 162 cases drawn at random, a wider search from another seed found a top over 0.1 eV lower in r²SCAN for 11, by up to 1.05 eV (65% of its barrier). In 124 cases, VASP's r²SCAN barrier on the same structures differed by 0.01 eV on average (0.9%). A site alone was relaxed once from the clean stack's structure, with no search for lower forms. ", "notes": ["In HSE06 and r²SCAN the step between the relaxed ends differs from its name, as Si2–O232 is bonded at both ends.", "In HSE06 and r²SCAN the H that is given off ends bonded to Si7, and not as a free atom.", "In HSE06 the program warned that an end may lie above its minimum, which would make the barrier from it too low.", "In HSE06, HISS, LC-ωPBE, r²SCAN, r²SCAN+rVV10 and RPBE the start has an electron in the stack's own bands, or on atoms further from the site. Its energy then may depend on this thin cell, so no barrier or reaction energy uses it."], "conventions": "The reaction energy is the end's less the start's. Each is this route's own local minimum, with the reactants or the products side by side, and their lowest form can lie well under it. Atoms keep their numbers in the clean stack, but for added ones and the site's own H, which follow those, and z runs across the layers. Each near atom is given in one periodic image, so a bond may cross the cell's edge. An IAO charge is an atom's charge in our DFT code's intrinsic atomic orbitals.", "bonds_in_HSE06": {"broken": ["O232–H234"], "formed": ["Si7–H234"]}, "reverse_barrier_eV": {"HSE06": 0.42, "HISS": 0.53, "LC-ωPBE": 0.46, "r²SCAN": 0.45, "r²SCAN+rVV10": 0.44, "RPBE": 0.33}, "eV over the neutral dangling bond alone and H₂O in the gas": {"top": {"HSE06": 1.17, "HISS": 1.29, "LC-ωPBE": 1.31, "r²SCAN": 0.88, "r²SCAN+rVV10": 0.67, "RPBE": 1.47}, "end": {"HSE06": 0.76, "HISS": 0.76, "LC-ωPBE": 0.85, "r²SCAN": 0.43, "r²SCAN+rVV10": 0.23, "RPBE": 1.15}}, "paths": {"HSE06": {"distance_along_it_angstrom": [0.0, 0.55, 1.28, 1.87, 2.61, 2.91, 3.76], "uncorrected_energy_eV": [0.0, 0.05, 0.51, 1.06, 0.7, 0.68, 0.64], "lengths_angstrom": {"Si2–O232": [1.77, 1.77, 1.81, 1.72, 1.65, 1.65, 1.65], "Si7–H234": [2.59, 2.54, 2.3, 1.79, 1.54, 1.53, 1.57], "O232–H234": [1.01, 1.01, 0.97, 1.34, 2.17, 2.27, 2.38]}}, "r²SCAN": {"distance_along_it_angstrom": [0.0, 0.66, 1.35, 1.9, 2.41, 2.9, 3.36], "uncorrected_energy_eV": [0.0, 0.07, 0.51, 0.95, 0.65, 0.54, 0.5], "lengths_angstrom": {"Si2–O232": [1.77, 1.78, 1.82, 1.73, 1.66, 1.65, 1.65], "Si7–H234": [2.6, 2.53, 2.3, 1.8, 1.54, 1.54, 1.56], "O232–H234": [1.02, 1.01, 0.98, 1.31, 1.94, 2.21, 2.36]}}}, "hydrogen's_vibrations_in_r²SCAN": {"moving_atoms_with_all_others_held": ["H234"], "harmonic_modes_per_cm": {"start": [969, 1314, 2580], "top": ["901i", 807, 1042], "end": [506, 757, 1664]}, "zero_point_energy_to_add_eV": {"barrier": {"H": -0.187, "D": -0.132}, "reverse_barrier": {"H": -0.067, "D": -0.047}, "reaction_energy": {"H": -0.12, "D": -0.085}}}, "rates": {"about": "Estimates as (kT/h) exp(−barrier/kT), with any zero-point term above, and with no entropy or tunnelling. They are for atoms that already lie as at that end, so the supply of a reactant isn't in them. A barrier under 0.15 eV has none, nor has a path with no top between its ends, or an end that is held or that lies over a dip. The isotope ratio is from the harmonic partition functions of the modes above. An error of 0.1 eV is a factor of 18 at 125 °C, and of 6 at 400 °C.", "reverse at 125 °C": {"log10_per_second": {"HSE06": 8.5, "HISS": 7.1, "LC-ωPBE": 7.9, "r²SCAN": 8.1, "r²SCAN+rVV10": 8.2, "RPBE": 9.6}, "spread_in_decades": 2.5, "rate_over_that_with_D_for_every_moving_H": 2.0}, "reverse at 400 °C": {"log10_per_second": {"HSE06": 10.5, "HISS": 9.7, "LC-ωPBE": 10.2, "r²SCAN": 10.3, "r²SCAN+rVV10": 10.4, "RPBE": 11.2}, "spread_in_decades": 1.5, "rate_over_that_with_D_for_every_moving_H": 1.6}}, "electrons_in_HSE06": {"gap of Si₀.₇₅Ge₀.₂₅, eV": 0.9, "start": {"iao_charges": {"O232": -0.68, "H233": 0.39, "H234": 0.39, "Si2": 0.34}, "hirshfeld_spins": {"Si23": 0.03, "Si16": 0.02, "Si3": 0.02, "Si13": 0.02}}, "top": {"iao_charges": {"O232": -0.7, "H233": 0.39, "H234": 0.12, "Si2": 0.39}, "hirshfeld_spins": {"Si7": 0.17, "H234": 0.16, "O232": 0.14, "Si18": 0.11}, "localised orbitals over the valence edge of Si₀.₇₅Ge₀.₂₅": [{"eV": 0.23, "spin": "up", "filling": 1.0, "largest_shares": {"H234": 0.19, "Si18": 0.11, "Si7": 0.1, "O232": 0.09}}]}, "end": {"iao_charges": {"O232": -0.83, "H233": 0.38, "H234": -0.11, "Si2": 0.48}, "hirshfeld_spins": {"H234": 0.14, "Si9": 0.13, "Si7": 0.13, "Si1": 0.11}, "localised orbitals over the valence edge of Si₀.₇₅Ge₀.₂₅": [{"eV": 0.74, "spin": "down", "filling": 0.0, "largest_shares": {"H234": 0.15, "Si9": 0.11, "Si1": 0.1, "Si18": 0.09}}]}}, "ends_in_HSE06": {"start": [{"atom": "O232", "bonds_angstrom": {"H234": 1.012, "H233": 1.029, "Si2": 1.768}, "bond_angles_degrees": [108.0, 115.7, 120.7]}, {"atom": "H233", "bonds_angstrom": {"O232": 1.029}}, {"atom": "H234", "bonds_angstrom": {"O232": 1.012}}, {"atom": "Si2", "bonds_angstrom": {"O232": 1.768, "Si10": 2.338, "Ge24": 2.341, "Si5": 2.349}, "bond_angles_degrees": [101.1, 104.1, 105.3, 113.7, 114.6, 115.9]}], "end": [{"atom": "O232", "bonds_angstrom": {"H233": 0.967, "Si2": 1.645}, "bond_angles_degrees": [117.4]}, {"atom": "H233", "bonds_angstrom": {"O232": 0.967}}, {"atom": "H234", "bonds_angstrom": {"Si7": 1.566}}, {"atom": "Si2", "bonds_angstrom": {"O232": 1.645, "Si10": 2.322, "Si5": 2.343, "Ge24": 2.35}, "bond_angles_degrees": [97.2, 108.6, 109.7, 113.0, 113.2, 113.8]}]}, "near_atoms_in_HSE06_angstrom": {"start": {"H234": [0.5, 0.06, -0.83], "O232": [1.09, -0.75, -0.7], "H233": [0.49, -1.59, -0.76], "Si7": [-1.56, 1.13, 0.3], "O174": [-0.42, 1.23, -0.99], "Si2": [2.32, -0.78, 0.57], "Si18": [-0.39, 1.13, 2.32], "Ge24": [0.98, -0.8, 2.49], "O173": [-0.28, -2.78, -0.79], "Si1": [-2.89, -0.83, 0.12], "Si144": [0.5, 2.3, -1.84], "Si3": [-1.53, -2.76, 0.38], "O217": [1.64, 1.42, -2.59], "O200": [1.23, 3.3, -0.83], "Si14": [-0.36, -2.76, 2.38], "Si10": [3.56, 1.17, 0.21], "O185": [3.0, -0.82, -2.81], "Si153": [3.12, 0.77, -2.71], "O195": [-2.09, -2.17, -2.97], "Si135": [0.53, -3.81, -1.8], "O218": [1.65, -2.99, -2.59], "O198": [4.01, 1.15, -1.4], "Si5": [3.52, -2.77, 0.23], "Si145": [3.16, -2.41, -2.7], "O231": [4.01, -2.79, -1.37], "O219": [1.22, -4.93, -0.89]}, "top, those over 0.1 Å from the start": {"H234": [0.0, 0.0, 0.0], "O232": [1.03, -0.6, -0.59], "H233": [0.55, -1.44, -0.82], "Si7": [-1.44, 1.05, 0.13], "O174": [-0.77, 1.53, -1.35], "Si144": [0.47, 2.38, -1.93], "O200": [1.2, 3.21, -0.76]}, "end, those over 0.1 Å from the start": {"H234": [-0.69, -0.37, 0.45], "O232": [1.33, -0.57, -0.8], "H233": [0.61, -1.2, -0.93], "Si7": [-1.43, 0.99, 0.21], "O174": [-0.65, 1.39, -1.2], "Si1": [-2.99, -0.87, 0.1], "O217": [1.63, 1.48, -2.69], "O200": [1.23, 3.21, -0.79], "O185": [3.04, -0.81, -2.92]}}, "other_routes_in_r²SCAN": ["Its top lies 0.64 eV over the given one's.", "Its top lies 0.71 eV over the given one's."], "run_times": ["r²SCAN relaxation in our DFT code (231 atoms): 51 s on 16 vCPUs (AMD EPYC).", "r²SCAN single point with a search for lower states in our DFT code, 2 runs (230 to 231 atoms): 155 to 161 s each on 16 vCPUs (AMD EPYC).", "sketches of the reaction's routes from a model of springs: 4 s on 2 vCPUs (AMD EPYC).", "searches for saddles and their ends with a learned potential, and not DFT (233 atoms): 105 s on one shared H100.", "r²SCAN single point in our DFT code, 4 runs (233 atoms): 65 to 149 s each on 16 vCPUs (AMD EPYC, Intel Xeon).", "r²SCAN relaxation of a reaction's end in our DFT code, 9 runs (230 to 233 atoms): 122 to 604 s each on 16 vCPUs (AMD EPYC, Intel Xeon).", "r²SCAN elastic band in our DFT code, 3 runs (233 atoms): 1,686 to 2,100 s each on 32 vCPUs (AMD EPYC, Intel Xeon).", "r²SCAN single point with a search for lower states in our DFT code, 3 runs (233 atoms): 13 to 15 s each on one H100.", "HSE06 relaxation in our DFT code (231 atoms): 279 s on 16 vCPUs (AMD EPYC).", "HSE06 single point with a search for lower states in our DFT code, 2 runs (230 to 231 atoms): 30 to 31 s each on one H200.", "HSE06 relaxation of a reaction's end in our DFT code, 2 runs (233 atoms): 22 to 24 s each on one H100.", "HSE06 elastic band in our DFT code (233 atoms): 208 s on one H100.", "HSE06 single point with a search for lower states in our DFT code, 3 runs (233 atoms): 37 to 40 s each on one H100.", "HSE06 relaxation of a reaction's end in our DFT code (230 atoms): 18 s on one H200.", "HISS single point with a search for lower states in our DFT code, 3 runs (233 atoms): 47 to 49 s each on one H100.", "HISS single point with a search for lower states in our DFT code, 2 runs (230 to 231 atoms): 48 to 51 s each on one H200.", "RPBE single point with a search for lower states in our DFT code, 3 runs (233 atoms): 11 to 13 s each on one H100.", "RPBE single point with a search for lower states in our DFT code, 2 runs (230 to 231 atoms): 116 to 177 s each on 16 vCPUs (AMD EPYC, Intel Xeon).", "r²SCAN+rVV10 single point with a search for lower states in our DFT code, 3 runs (233 atoms): 13 to 15 s each on one H100.", "r²SCAN+rVV10 single point with a search for lower states in our DFT code, 2 runs (230 to 231 atoms): 125 to 231 s each on 16 vCPUs (AMD EPYC, Intel Xeon).", "LC-ωPBE single point with a search for lower states in our DFT code, 3 runs (233 atoms): 77 to 111 s each on one H100.", "LC-ωPBE single point with a search for lower states in our DFT code, 2 runs (230 to 231 atoms): 68 to 74 s each on one H200.", "r²SCAN displacements of hydrogen in our DFT code, 3 runs (233 atoms): 544 to 583 s each on 16 vCPUs (AMD EPYC 9755)."]}